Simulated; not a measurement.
{"formula": "Na3La2PuS6", "space_group": "C2/m", "property": "magnetic ground state among collinear orders", "method": {"name": "r²SCAN+rVV10", "program": "our DFT code", "known_error": "On compounds of Ce, Yb and the actinides in our tests, it told rightly whether a magnet has a net moment or is an antiferromagnet in 29 of 41, and gave moments to 30 of 43 that have no magnetic order."}, "notes": ["The moments are spins alone, and a site's is that within a sphere whose radius is about 0.4 of its atom's shortest bond.", "The values with spin–orbit coupling rest on a further run, with no atom moved and the spins started along c. All the others leave it out. A small change in an actinide's spin doesn't show that the coupling matters little.", "A partly filled 5f shell has several states in r²SCAN, and a calculation can end in one that is up to 0.1 eV per atom above the lowest, with another gap and another ranking of the magnetic orders.", "The moments on plutonium are the spins alone, without the orbital moment, which opposes the spin and is usually as large or larger. The real moments on plutonium, and their order, may be quite different, or they may vanish. With five 5f electrons plutonium's real moment is about 1 μB at most, and with six it is zero, so a larger spin here doesn't mean a larger real moment.", "r²SCAN puts the filled 5f levels of plutonium too high and the empty ones too low, so the real gap may be much wider than r²SCAN's.", "With spin–orbit coupling a gap in r²SCAN+rVV10 is usually too narrow, so it needn't be nearer the real one than the gap without."], "caution": "Some of these results are doubtful; see the notes after them.", "structure": {"cell": {"a": 7.222, "b": 12.472, "c": 6.969, "beta": 110.16}, "sites": [["Na", "2a", 0, 0, 0], ["Na", "4g", 0, 0.334, 0], ["La", "4h", 0, 0.1667, 0.5], ["Pu", "2d", 0, 0.5, 0.5], ["S", "4i", 0.2526, 0, 0.7362], ["S", "8j", 0.2423, 0.3372, 0.7377]], "relaxed_in": "r²SCAN+rVV10", "starting_structure": "a calculated one from the Alexandria database"}, "values": {"magnetic_order": "ferromagnetic", "kind_of_order_is_decided_in_this_method": false, "net_moment_μB_per_formula_unit": 5.0, "magnetisation_T": 0.2, "site_moments_μB": {"Pu": 4.72}, "with_spin_orbit": {"sizes_of_spin_moments_μB": {"Pu": 4.55}, "net_spin_moment_μB_per_formula_unit": 4.86}, "without_it_on_the_same_k_points": {"sizes_of_spin_moments_μB": {"Pu": 4.72}, "net_spin_moment_μB_per_formula_unit": 5.0}, "list_of_orders": [{"order": "spins opposed in all of the Pu–Pu pairs at 6.97 Å and half at 7.21 Å", "energy_meV_per_magnetic_atom": -0.8}, {"order": "spins opposed in none of the Pu–Pu pairs at 6.97 Å and all at 7.21 Å", "energy_meV_per_magnetic_atom": -0.7}, {"order": "spins opposed in none of the Pu–Pu pairs at 6.97 Å and half at 7.21 Å", "energy_meV_per_magnetic_atom": -0.5}, {"order": "spins opposed in all of the Pu–Pu pairs at 6.97 Å and none at 7.21 Å", "energy_meV_per_magnetic_atom": -0.4}, {"order": "parallel spins", "energy_meV_per_magnetic_atom": 0}]}, "ground_state": {"method": "r²SCAN+rVV10", "program": "our DFT code", "energy_above_hull_meV_per_atom": 2}, "repeats": [{"of": "relaxation and ground state", "report": ["VASP relaxed Na₃La₂PuS₆ again in r²SCAN+rVV10, from our DFT code's structure but with its own starting spins, with VASP's own PAW files and energies of the elements. Our DFT code's values are in brackets.", "It has space group C2/m, with a = 7.215 Å (7.222 Å), b = 12.456 Å (12.472 Å), c = 6.957 Å (6.969 Å), β = 110.18° (110.16°), and no atom shifted by more than 0.010 Å within the cell.", "Formation energy: −2.065 eV per atom (−2.057).", "Volume: 24.45 Å³ per atom (24.55).", "Gap: 0.94 eV (0.96).", "Net moment: 5.00 μB per formula unit (5.00).", "Largest site moment: 4.70 μB (4.72).", "Magnetism: undecided, since the lowest states are too close to rank with confidence. One has opposed spins and no net moment, and the results here are for another, which is ferromagnetic, with a net moment of 5.00 μB per formula unit (μ₀M = 0.199 T). The moments within atomic spheres, whose radii are about 0.4 of each atom's shortest bond and so grow with it, are Pu 4.70 μB.", "This is the lowest state found from six collinear starts. On the structure relaxed from parallel spins, rougher runs with fewer k-points give the states these energies in meV per Pu, by the share of Pu–Pu pairs that are opposed: none at 6.96 Å and all at 7.20 Å, −0.2; parallel, 0; all at 6.96 Å and none at 7.20 Å, +0.2; all at 6.96 Å and all at 7.20 Å, +0.8. With the full k-points, and relaxed only where that promised a gain, the best other state lies 0.1 meV per Pu higher. In the rougher runs, an opposed order at +0.9 meV per Pu has a gap in r²SCAN+rVV10 that is 0.08 eV wider than parallel spins'. The list leaves out further states, from +0.9 up."], "run_times": {"this_calculation": ["VASP, r²SCAN+rVV10 single point (12 atoms, 3×3×3 k-mesh, spin-polarised, light settings): 13 min on 4 vCPUs (AMD EPYC).", "VASP, r²SCAN+rVV10 single point, 13 runs (spin-polarised): from 5.6 min (12 atoms, 48 k-points, light settings) to 79 min (24 atoms, 40 k-points) on 16 vCPUs, summing to 5.2 h.", "The learned potential PET-OMat, finite-difference Hessian to precondition DFT's relaxation, 2 runs: 9 s (12 atoms) and 10 s (24 atoms) on 4 vCPUs.", "VASP, r²SCAN+rVV10 relaxation (12 atoms, 36 k-points, spin-polarised, 3 steps): 20 min on 16 vCPUs (AMD EPYC).", "VASP, r²SCAN+rVV10 relaxation (24 atoms, 12 k-points, spin-polarised, 3 steps): 69 min on 32 vCPUs (AMD EPYC).", "VASP, r²SCAN+rVV10 single point with band energies (12 atoms, 80 k-points, bands at 177 k-points, spin-polarised): 37 min on 16 vCPUs (Intel Xeon).", "Together these used 136 vCPU-hours."]}}], "notes_on_the_results": {"notes": ["By their coarse meshes of k-points, the list's energies can be several meV off.", "The magnetic order is undecided, since the lowest states are too close to rank with confidence. One of them has opposed spins and no net moment, and the values are for another.", "No state is clearly lower than this one, of those found from six collinear starts. The list's distances and energies, per Pu, are from rougher runs with fewer k-points, on the structure relaxed from parallel spins. With the full k-points, and relaxed only where that promised a gain, the best other state lies 0.2 meV per Pu lower. That is so slight that parallel spins are shown by convention. In the rougher runs, an opposed order at +1.8 meV per Pu has a gap in r²SCAN+rVV10 that is 0.09 eV wider than parallel spins'. The list leaves out further states, from +1.8 up."]}}